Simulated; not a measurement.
{"formula": "Nd2Ti2O7", "space_group": "P2_1", "property": "relaxed structure and ground state", "method": {"name": "r²SCAN", "program": "our DFT code", "in_general": "The crystal is relaxed with density functional theory in our DFT code, a plane-wave PAW code, using r²SCAN, a meta-GGA functional, with spin. DFT starts from a learned potential's guess (PET-MAD or PET-OMat) where that lies near the starting structure, and from the starting structure too where the guess goes far. A few collinear magnetic orders are tried wherever a moment survives, and the relaxation keeps the starting symmetry unless such an order lowers it. All this is at 0 K, for perfectly ordered crystals, without zero-point energy, spin–orbit coupling, a Hubbard U or long-range dispersion forces.", "caveats": ["Holding 4f in the core leaves false steps in formation energy. Beyond La's own error against measurement, our sesquioxides in plain r²SCAN are bound too weakly by 0.4 eV for each Pr, 0.25 for Nd and 0.1 for Sm, and too strongly by up to 0.1 for Tb to Er and 0.2 for Tm.", "The steps are smaller in alloys. The energy above competing phases mostly cancels these steps. A frozen 4f shell overstates the lanthanides' contraction. In our r²SCAN tests against measured cells, insulators' volumes were typically 2% too large with Pr or Nd and 1 to 2% too small with Dy to Tm, against 0.5% too large with Y, La or Lu.", "Our PAW files hold the 4f electrons of Nd in the core, as those of a trivalent ion, so its 4f moments and levels are left out unless a method treats that shell by name."]}, "notes": ["Nd is calculated as trivalent, with its 4f electrons held in the core, so their moment and levels are left out. Its PAW file is pslibrary's, regenerated by Quantum ESPRESSO 7.5's atomic code with an added f projector that was set by agreement with VASP.", "Holding 4f in the core leaves false steps in formation energy. Beyond La's own error against measurement, our sesquioxides in plain r²SCAN are bound too weakly by 0.4 eV for each Pr, 0.25 for Nd and 0.1 for Sm, and too strongly by up to 0.1 for Tb to Er and 0.2 for Tm. Gd's and Lu's, with 4f in the valence, are 0.15 and 0.2 too weak on that scale. The steps are smaller in alloys. The energy above competing phases mostly cancels these steps. A frozen 4f shell overstates the lanthanides' contraction. In our r²SCAN tests against measured cells, insulators' volumes were typically 2% too large with Pr or Nd and 1 to 2% too small with Dy to Tm, against 0.5% too large with Y, La or Lu."], "structure": {"cell": {"a": 7.671, "b": 5.488, "c": 13.108, "beta": 98.49}, "sites": [["Nd", "2a", 0.1453, 0, 0.0718], ["Nd", "2a", 0.2293, 0.5975, 0.4106], ["Nd", "2a", 0.2815, 0.1091, 0.6211], ["Nd", "2a", 0.3509, 0.5688, 0.8826], ["Ti", "2a", 0.0315, 0.5936, 0.6197], ["Ti", "2a", 0.0728, 0.0679, 0.8204], ["Ti", "2a", 0.4144, 0.5601, 0.1743], ["Ti", "2a", 0.4719, 0.0953, 0.3777], ["O", "2a", 0.0224, 0.9109, 0.6831], ["O", "2a", 0.0431, 0.3355, 0.5196], ["O", "2a", 0.0781, 0.8008, 0.9058], ["O", "2a", 0.1164, 0.3984, 0.7276], ["O", "2a", 0.1301, 0.2849, 0.9286], ["O", "2a", 0.174, 0.6607, 0.195], ["O", "2a", 0.2228, 0.0422, 0.3908], ["O", "2a", 0.2729, 0.6843, 0.5921], ["O", "2a", 0.3272, 0.0033, 0.8062], ["O", "2a", 0.3734, 0.2776, 0.1116], ["O", "2a", 0.4094, 0.7684, 0.0587], ["O", "2a", 0.4326, 0.4148, 0.3186], ["O", "2a", 0.4673, 0.3363, 0.5214], ["O", "2a", 0.4972, 0.4025, 0.7305]], "relaxed_in": "r²SCAN", "starting_structure": "a measured one from the Crystallography Open Database", "before_relaxation": {"space_group": "P2_1", "cell": {"a": 7.675, "b": 5.464, "c": 13.002, "beta": 98.52}, "sites": [["Nd", "2a", 0.1452, 0, 0.075], ["Nd", "2a", 0.2282, 0.5898, 0.4069], ["Nd", "2a", 0.2805, 0.0981, 0.6186], ["Nd", "2a", 0.3513, 0.5608, 0.887], ["Ti", "2a", 0.0334, 0.5855, 0.6184], ["Ti", "2a", 0.0757, 0.0625, 0.8209], ["Ti", "2a", 0.4148, 0.5558, 0.1749], ["Ti", "2a", 0.4702, 0.0869, 0.3793], ["O", "2a", 0.0253, 0.9017, 0.6845], ["O", "2a", 0.0409, 0.3184, 0.5204], ["O", "2a", 0.0774, 0.7931, 0.906], ["O", "2a", 0.1133, 0.3896, 0.7285], ["O", "2a", 0.1269, 0.2816, 0.9298], ["O", "2a", 0.1746, 0.6526, 0.1954], ["O", "2a", 0.2248, 0.0368, 0.3923], ["O", "2a", 0.2725, 0.6719, 0.5911], ["O", "2a", 0.326, 0.0028, 0.8067], ["O", "2a", 0.3756, 0.2769, 0.1078], ["O", "2a", 0.4073, 0.7676, 0.0586], ["O", "2a", 0.4338, 0.4062, 0.3188], ["O", "2a", 0.4694, 0.3203, 0.519], ["O", "2a", 0.4999, 0.3955, 0.7305]]}}, "values": {"volume_Å3_per_atom": 12.4, "density_g_per_cm3": 6.04, "formation_energy_eV_per_atom": -3.596, "band_gap_eV": 3.38, "least_direct_gap_eV": 3.38, "magnetic_order_without_4f_moments": "none"}, "measured": ["Measured at 293 K: a = 7.675 Å, b = 5.464 Å, c = 13.002 Å and β = 98.52° (Ishizawa et al., Acta Crystallographica E, 2013; COD 2237725). The relaxed volume is 1.2% larger. In the measured cell, the relaxed fractional coordinates put every atom within 0.07 Å of its measured place."], "notes_on_the_results": {"notes": ["Relaxed Nd₂Ti₂O₇: space group P2_1, 44 atoms in the primitive cell, 12.40 Å³ per atom, 6.04 g/cm³", "Neighbours: Nd1 has 7 O at 2.32 to 2.45 Å. Nd2 has 9 O at 2.33 to 2.82 Å [1 more O at 3.06 Å]. Nd3 has 9 O (8 at 2.36 to 2.59 and 1 at 3.01 Å) [3 more O at 3.18 to 3.24 Å]. Nd4 has 8 O at 2.40 to 2.68 Å [1 more O at 3.26 Å]. Ti1, Ti3 and Ti4 have 6 O (5 at 1.76 to 2.04 and 1 at 2.26 to 2.31 Å) [TiO₆ octahedron, uneven bonds, angles 78 to 104°]. Ti2 has 6 O at 1.84 to 2.24 Å [TiO₆ octahedron, uneven bonds, angles 82 to 102°]. O1, O8, O9 and O12 have 2 Ti at 1.92 to 2.04 Å (136 to 157° apart) and 2 Nd at 2.33 to 2.58 Å. O2 and O13 have 2 Ti (1 at 1.94 to 1.95 and 1 at 2.26 to 2.31 Å) and 3 Nd at 2.42 to 2.73 Å. O3, O5 and O11 have 1 Ti at 1.84 to 1.89 Å and 3 Nd at 2.42 to 2.53 Å. O4 and O14 have 2 Ti (1 at 1.81 to 1.82 and 1 at 2.24 to 2.30 Å) (147° apart) and 2 Nd at 2.57 to 2.68 Å. O6 has 2 Ti at 1.94 and 1.98 Å (146° apart) and 2 Nd at 2.45 and 2.82 Å. O7 has 2 Ti at 1.96 and 1.97 Å (161° apart) and 3 Nd (1 at 2.45, 1 at 3.01 and 1 at 3.06 Å). O10 has 1 Ti at 1.76 Å and 2 Nd at 2.32 and 2.40 Å. The shortest Nd–Ti distance is 3.27 Å, Ti–Ti 3.67 Å and Nd–Nd 3.83 Å.", "Formation energy: −3.596 eV per atom, from double hcp Nd (space group P6_3/mmc), ω-Ti (space group P6/mmm, lower in r²SCAN than its usual form) and O₂ molecules.", "Magnetism: no moments survive from a start with parallel spins. Nd's 4f moment is left out, since its 4f electrons are held in the core.", "Band gap (r²SCAN): 3.38 eV, direct, at Γ."]}, "run_times": {"this_calculation": ["The learned potential PET-OMat, first guess at the structure, which DFT may not use (44 atoms): 14 s on 4 vCPUs (AMD EPYC).", "Our DFT code, r²SCAN single point, 2 runs (44 atoms): 29 s (18 k-points, spin-polarised) and 97 s (80 k-points) on 16 vCPUs (Intel Xeon).", "Our DFT code, r²SCAN relaxation (44 atoms, 18 k-points, 8 steps): 20 s on 16 vCPUs (AMD EPYC).", "Our DFT code, r²SCAN single point with band energies, 2 runs (44 atoms, 18 k-points): 13 s (bands at 6 k-points) and 79 s (bands at 71 k-points) on 16 vCPUs (AMD EPYC).", "Together these used 64 vCPU-minutes."]}}